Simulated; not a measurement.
{"formula": "ScIrCuSn", "space_group": "F-43m", "property": "Mössbauer parameters", "of": {"nucleus": "119Sn"}, "method": {"name": "r²SCAN", "program": "dft", "known_error": "In our tests its isomer shifts missed 27 measured ones by 0.12 mm/s on average, and its splittings were typically a quarter off, and too large for tin(II)."}, "notes": ["The parameters are for atoms at rest. Velocities are for the γ ray of 23.87 keV.", "The isomer shift is against CaSnO₃ or SnO₂, from the density at the nucleus by a straight line that is fitted to the measured shifts of 27 sites. How well it ranks similar crystals hasn't been tested.", "The values leave out spin–orbit coupling."], "values": {"sites": {"Sn": {"isomer_shift_mm_per_s": 1.26, "quadrupole_splitting_mm_per_s": 0}}}, "structure": {"cell": {"a": 6.418}, "sites": [["Sc", "4a", 0, 0, 0], ["Ir", "4c", 0.25, 0.25, 0.25], ["Cu", "4d", 0.75, 0.75, 0.75], ["Sn", "4b", 0.5, 0.5, 0.5]], "relaxed_in": "r²SCAN", "starting_structure": "a calculated one from the Open Quantum Materials Database"}, "ground_state": {"method": "r²SCAN", "program": "dft", "energy_above_hull_meV_per_atom": 110, "magnetic_order": "none"}, "notes_on_the_results": {"notes": ["By Löwdin's projections, Sn's valence shell holds 1.37 s and 3.22 p electrons. These counts move charge from anions to cations, so they compare only between sites with like neighbours, and to about 0.03 electron. In a few test crystals an s electron was worth about +3.6 mm/s of shift, and a p electron −0.4."]}, "run_times": {"this_property": ["r²SCAN single point with electric field gradients, 2 runs (4 atoms): 21 s (18×18×18 k-mesh) and 39 s (25×25×25 k-mesh) on 4 vCPUs (AMD EPYC).", "r²SCAN single point (4 atoms, 15×15×15 k-mesh): 19 s on 4 vCPUs (AMD EPYC).", "Together these used 5.3 vCPU-minutes."]}}